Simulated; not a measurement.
{"formula": "Ca2TiTaO6", "space_group": "C2/m", "property": "band gap", "method": {"name": "HSE06, without phonons or spin–orbit coupling, but for the values that name the coupling", "program": "dft", "known_error": "In our tests on seven magnetic oxides of Ti or V, HSE06's gap was 0.9 to 2.2 eV wider than the measured one."}, "notes": ["Whether the gap is direct is judged in the zone of the magnetic cell, which is twice as large as the crystal's primitive cell and folds its bands.", "HSE06 can hold up moments and open a false gap in a compound that is really a metal, as many with one d electron or a mixed valence are.", "That is with the moments along c, and is only an estimate, since a magnet's band edges may be other states in the two methods.", "The remaining notes are on the crystal's structure and ground state.", "r²SCAN+U can choose the wrong magnetic order, or give one to a crystal that really has none.", "A U can give moments to a compound with one d electron that really has none, as it does the metal SrVO₃, and VO₂, whose ions really pair."], "caution": "The crystal's structure or ground state is in some doubt; see the notes after the results.", "values": {"band_gap_eV": 1.62, "gap_type": "indirect", "least_direct_gap_eV": 1.86, "band_gap_with_spin_orbit_eV": 1.6, "sizes_of_the_largest_moments_within_atomic_spheres_μB": {"Ti": 0.66}}, "structure": {"cell": {"a": 9.51, "b": 5.59, "c": 5.57, "beta": 126.03}, "sites": [["Ca", "4i", 0.25, 0, 0.7695], ["Ti", "2a", 0, 0, 0], ["Ta", "2d", 0, 0.5, 0.5], ["O", "4i", 0.2504, 0, 0.3496], ["O", "8j", 0.0551, 0.2539, 0.7984]], "relaxed_in": "r²SCAN+U (U = 1.4 eV on Ti)", "starting_structure": "a calculated one from the Alexandria database"}, "ground_state": {"method": "r²SCAN+U", "program": "dft", "energy_above_hull_meV_per_atom": 8, "band_gap_eV": 0.82, "band_gap_with_spin_orbit_eV": 0.81, "magnetic_order": "antiferromagnetic"}, "notes_on_the_results": {"notes": ["The gap with spin–orbit coupling is HSE06's, less the 0.02 eV that the coupling takes from the gap in r²SCAN+U on this structure.", "The remaining notes are on the crystal's structure and ground state.", "The crystal lies 8 meV per atom above another structure of this formula, one from the Materials Project in space group P2_1/m."]}, "run_times": {"this_property": ["HSE06 single point with band energies (20 atoms, 32 k-points, bands at 1 k-point, spin-polarised): 79 s on 16 vCPUs (AMD EPYC)."]}}